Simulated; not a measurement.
{"formula": "FrAg4Cl7", "space_group": "Immm", "property": "band gap", "method": {"name": "HSE06, without phonons or spin–orbit coupling", "program": "dft", "known_error": "In our tests HSE06 left no gap in two magnets that are measured to have one of about 1 eV or more."}, "notes": ["The calculation keeps the crystal's symmetry, so it could miss a gap that needs orbitals or charges to order, or atoms to pair.", "The remaining notes are on the crystal's structure and ground state.", "Nearly all the compounds of Fr from which the hull is built are copies of like elements' compounds, so a missing competing phase is likelier than usual.", "Without a U, r²SCAN+rVV10 can turn an insulating oxide or halide with moments into a metal.", "r²SCAN+rVV10 can give a metal moments that are too large, or that the real one lacks, and can choose the wrong order."], "caution": "The crystal's structure or ground state is in some doubt; see the notes after the results.", "structure": {"cell": {"a": 5.266, "b": 5.59, "c": 20.183}, "sites": [["Fr", "2a", 0, 0, 0], ["Ag", "4i", 0, 0, 0.3785], ["Ag", "4j", 0.5, 0, 0.2486], ["Cl", "2c", 0.5, 0.5, 0], ["Cl", "4i", 0, 0, 0.2521], ["Cl", "4j", 0.5, 0, 0.1239], ["Cl", "4j", 0.5, 0, 0.3754]], "relaxed_in": "r²SCAN+rVV10", "starting_structure": "a guess, made by putting other elements into another crystal's structure, with its cell estimated from like compounds, by learned potentials and a fit to DFT's volumes"}, "values": {"band_gap_eV": 0.0, "sizes_of_the_largest_moments_within_atomic_spheres_μB": {"Ag": 0.19}}, "ground_state": {"method": "r²SCAN+rVV10", "program": "dft", "energy_above_hull_meV_per_atom": 11, "band_gap_eV": 0.0, "band_gap_with_spin_orbit_eV": 0.0, "magnetic_order": "ferromagnetic", "kind_of_order_is_decided_in_this_method": false}, "notes_on_the_results": {"notes": ["Neither spin has a gap at the Fermi level in HSE06.", "The remaining notes are on the crystal's structure and ground state.", "The magnetic order is undecided, since the lowest states are too close to rank with confidence."]}, "run_times": {"this_property": ["HSE06 single point with band energies (12 atoms, 40 k-points, bands at 8 k-points, spin-polarised): 33 s on 32 vCPUs (Intel Xeon).", "PBEsol+U single point (12 atoms, 9 k-points, spin-polarised): 5 s on 4 vCPUs (AMD EPYC).", "HSE06 single point (12 atoms, 40 k-points, spin-polarised): 45 s on 16 vCPUs (Intel Xeon).", "Together these used 30 vCPU-minutes."]}}